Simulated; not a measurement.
{"formula": "Rb2Li2SiO4", "space_group": "P-1", "property": "orbital make-up of the electronic states", "method": {"name": "r²SCAN, with Löwdin's projections of the states", "program": "our DFT code", "known_error": "In our tests on 61 crystals, our DFT code and VASP agreed within 0.05 eV on a centre and 1 point on a share nine times in ten, but another choice of orbitals often changes a share by 10 to 60% of itself, and typically moves a centre by 0.1 eV, or by 0.3 for an early metal's d and 0.7 for a metal's p."}, "notes": ["Our DFT code projects the states on free atoms' orbitals, made orthogonal by Löwdin's method, and our own script averages over energy, so counts and shares are approximate.", "A shell's centre is the mean energy of the middle 80% of its filled states, over all its element's atoms, and its marks are the means around their 10% and 90% points. Its count includes its share of the bonds, so a formally empty shell has one too.", "What a shell has below the lowest energy that is counted, as in the 2s bands of N, O and F, is left out, so its count can be short.", "Energies are from the valence-band top, and states are counted down to −12 eV, or −17 for Rb 4p. A shell may have gaps between its marks, so its centre is a mean and needn't be a level. Weight in a distant band can pull a mark far out, and the centre too.", "The shares of the highest filled and the lowest empty state are means over any states that are degenerate with them. Those within 0.3 eV can differ, since a flatter band nearby can outweigh that state.", "These states are calculated without spin–orbit coupling, which would split Rb 4p.", "The remaining notes are on the crystal's structure and ground state.", "The gap in r²SCAN is typically 20 to 30% too narrow, by our tests."], "caution": "Some of these results are doubtful; see the notes after them.", "structure": {"cell": {"a": 5.458, "b": 5.634, "c": 8.672, "alpha": 83.65, "beta": 74.92, "gamma": 85.94}, "sites": [["Rb", "2i", 0.025, 0.1521, 0.2651], ["Rb", "2i", 0.2911, 0.7256, 0.0205], ["Li", "2i", 0.1971, 0.593, 0.4197], ["Li", "2i", 0.4287, 0.1857, 0.4387], ["Si", "2i", 0.3535, 0.3137, 0.72], ["O", "2i", 0.1398, 0.3581, 0.6128], ["O", "2i", 0.2298, 0.2057, 0.9023], ["O", "2i", 0.4196, 0.8663, 0.3807], ["O", "2i", 0.4994, 0.5598, 0.7191]], "relaxed_in": "r²SCAN", "starting_structure": "a calculated one from the Materials Project"}, "values": {"filled_shells": {"Rb 4p": {"electrons_per_atom": 5.9, "centre_eV": -9.77, "lower_mark_eV": -10.3, "upper_mark_eV": -9.1}, "Si 3p": {"electrons_per_atom": 0.9, "centre_eV": -3.32, "lower_mark_eV": -4.2, "upper_mark_eV": -2.0}, "O 2p": {"electrons_per_atom": 5.3, "centre_eV": -1.78, "lower_mark_eV": -4.1, "upper_mark_eV": -0.3}}, "shares_within_0.3_eV_of_the_valence_band_top_percent": {"O 2p": 97, "the rest": 3}, "shares_within_0.3_eV_of_the_conduction_band_bottom_percent": {"O 2p": 2, "the rest": 97}, "shares_of_the_highest_filled_state_percent": {"O 2p": 97, "the rest": 3}, "shares_of_the_lowest_empty_state_percent": {"O 2p": 1, "the rest": 99}}, "ground_state": {"method": "r²SCAN", "program": "our DFT code", "energy_above_hull_meV_per_atom": 0, "magnetic_order": "none"}, "notes_on_the_results": {"notes": ["The highest energy at which Rb 4p holds most of the states is −8.88 eV, and the next band begins 3.35 eV above that.", "The rest of the states lies in shells that aren't named, such as most elements' outer s, or in no orbital, as between the atoms. At the conduction-band bottom it is so large that the named shells are a poor description. Most metals' empty p shells aren't projected on, so their neighbours' counts and shares take in part of that weight."]}, "run_times": {"this_property": ["Our DFT code, r²SCAN single point with density of states (18 atoms, 75 k-points, 770-point k-mesh for the density of states): 36 s on 16 vCPUs (AMD EPYC)."]}}